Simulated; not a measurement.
{"series": "Core levels after adsorption of RuCpEt(CO)2 on Ru(0001)", "what_changes": "how the surface is ended", "about": "These values are gathered from the members' own records, and the series may have further members that aren't given here. A pair of members is compared in the methods that have both. The methods disagree on it if two put it in opposite orders, each by more than any stated margin, and it's otherwise too close to tell if one is within that margin. Signs are counted likewise. A percentage is null where the mean size is within the margin. Agreement between methods doesn't show that they're right.", "quantities": [{"quantity": "Ru 3d5/2 binding energy from the Fermi level, in eV", "methods_and_checks": ["Plane-wave PAW DFT in VASP 6.6.1, as the difference of total energies with and without a core hole, corrected on a surface for the hole's periodic images. Each functional takes the same structure, which r²SCAN+rVV10 in our DFT code relaxed, mostly from a learned potential's proposal. Each element's binding energies are tied to one measured line, so the functionals' agreement on their size shows little, and it's their changes between members that test them. The runs have a frozen core, and on our test molecules r²SCAN's 2p shifts of Al, Si, P and S were on average 6 to 7% larger than all-electron PySCF's, by up to 0.6 eV, and some metals' were off by as large a share or more. A small shift whose initial- and final-state parts nearly cancel can be off by a larger one. A member with unlike atoms of an element gives the sort that its note names. Unless the quantity names an element, that atom can be of another element from one member to the next, as the one that binds comes first. Outside metals each face has its own zero, its vacuum level, so a change of binding energy between faces includes that of their potentials, and spectra wouldn't show it as it stands. Members can differ in their site and coverage, and their own records have the known errors."], "members": [{"member": "bare Ru(0001)", "note": "3d5/2 of Ru in RuCpEt(CO)2, bonded to 8 C; its sort is unchecked against measurements", "r²SCAN": 280.62, "RPBE": 280.58, "PBEsol": 280.54}, {"member": "Ru(0001), with a quarter layer of O in hcp hollows (2×2)", "note": "3d5/2 of Ru in RuCpEt(CO)2, bonded to 8 C; its sort is unchecked against measurements", "r²SCAN": 280.69, "RPBE": 280.64, "PBEsol": 280.6}], "agreement": {"margin": 0.1, "all methods": {"on_each_member's_sign": {"agree": 2, "disagree": 0}, "on_each_pair's_order": {"agree": 0, "disagree": 0, "too_close_to_tell": 1}}, "RPBE against r²SCAN": {"on_each_member's_sign": {"agree": 2, "disagree": 0}, "on_each_pair's_order": {"agree": 0, "disagree": 0, "too_close_to_tell": 1}, "mean_difference": -0.045, "mean_absolute_difference_as_percent_of_the_mean_size": 0.0, "mean_absolute_difference_in_changes_between_members_as_percent_of_their_mean_size": null}, "PBEsol against r²SCAN": {"on_each_member's_sign": {"agree": 2, "disagree": 0}, "on_each_pair's_order": {"agree": 0, "disagree": 0, "too_close_to_tell": 1}, "mean_difference": -0.085, "mean_absolute_difference_as_percent_of_the_mean_size": 0.0, "mean_absolute_difference_in_changes_between_members_as_percent_of_their_mean_size": null}}}, {"quantity": "shift from free RuCpEt(CO)2's Ru bonded to 8 C, in eV", "methods_and_checks": ["Plane-wave PAW DFT in VASP 6.6.1, as the difference of total energies with and without a core hole, corrected on a surface for the hole's periodic images. Each functional takes the same structure, which r²SCAN+rVV10 in our DFT code relaxed, mostly from a learned potential's proposal. Each element's binding energies are tied to one measured line, so the functionals' agreement on their size shows little, and it's their changes between members that test them. The runs have a frozen core, and on our test molecules r²SCAN's 2p shifts of Al, Si, P and S were on average 6 to 7% larger than all-electron PySCF's, by up to 0.6 eV, and some metals' were off by as large a share or more. A small shift whose initial- and final-state parts nearly cancel can be off by a larger one. A member with unlike atoms of an element gives the sort that its note names. Unless the quantity names an element, that atom can be of another element from one member to the next, as the one that binds comes first. Outside metals each face has its own zero, its vacuum level, so a change of binding energy between faces includes that of their potentials, and spectra wouldn't show it as it stands. Members can differ in their site and coverage, and their own records have the known errors."], "members": [{"member": "bare Ru(0001)", "note": "3d5/2 of Ru in RuCpEt(CO)2, bonded to 8 C; counted from free RuCpEt(CO)2's Ru bonded to 8 C; its sort is unchecked against measurements", "r²SCAN": -1.61, "RPBE": -1.62, "PBEsol": -1.37}, {"member": "Ru(0001), with a quarter layer of O in hcp hollows (2×2)", "note": "3d5/2 of Ru in RuCpEt(CO)2, bonded to 8 C; counted from free RuCpEt(CO)2's Ru bonded to 8 C; its sort is unchecked against measurements", "r²SCAN": -1.37, "RPBE": -1.4, "PBEsol": -1.17}], "agreement": {"margin": 0.1, "all methods": {"on_each_member's_sign": {"agree": 2, "disagree": 0}, "on_each_pair's_order": {"agree": 1, "disagree": 0}}, "RPBE against r²SCAN": {"on_each_member's_sign": {"agree": 2, "disagree": 0}, "on_each_pair's_order": {"agree": 1, "disagree": 0}, "mean_difference": -0.02, "mean_absolute_difference_as_percent_of_the_mean_size": 1.3, "mean_absolute_difference_in_changes_between_members_as_percent_of_their_mean_size": 8.3}, "PBEsol against r²SCAN": {"on_each_member's_sign": {"agree": 2, "disagree": 0}, "on_each_pair's_order": {"agree": 1, "disagree": 0}, "mean_difference": 0.22, "mean_absolute_difference_as_percent_of_the_mean_size": 14.8, "mean_absolute_difference_in_changes_between_members_as_percent_of_their_mean_size": 16.7}}}, {"quantity": "O 1s binding energy from the Fermi level, in eV", "methods_and_checks": ["Plane-wave PAW DFT in VASP 6.6.1, as the difference of total energies with and without a core hole, corrected on a surface for the hole's periodic images. Each functional takes the same structure, which r²SCAN+rVV10 in our DFT code relaxed, mostly from a learned potential's proposal. Each element's binding energies are tied to one measured line, so the functionals' agreement on their size shows little, and it's their changes between members that test them. The runs have a frozen core, and on our test molecules r²SCAN's 2p shifts of Al, Si, P and S were on average 6 to 7% larger than all-electron PySCF's, by up to 0.6 eV, and some metals' were off by as large a share or more. A small shift whose initial- and final-state parts nearly cancel can be off by a larger one. A member with unlike atoms of an element gives the sort that its note names. Unless the quantity names an element, that atom can be of another element from one member to the next, as the one that binds comes first. Outside metals each face has its own zero, its vacuum level, so a change of binding energy between faces includes that of their potentials, and spectra wouldn't show it as it stands. Members can differ in their site and coverage, and their own records have the known errors."], "members": [{"member": "bare Ru(0001)", "note": "1s of O in RuCpEt(CO)2, bonded to C, and to Ru of the surface; its sort is unchecked against measurements", "r²SCAN": 530.85, "RPBE": 530.85, "PBEsol": 531.0}, {"member": "Ru(0001), with a quarter layer of O in hcp hollows (2×2)", "note": "1s of O in RuCpEt(CO)2, bonded to C, and to Ru of the surface; its sort is unchecked against measurements", "r²SCAN": 531.13, "RPBE": 531.12, "PBEsol": 531.27}], "agreement": {"margin": 0.1, "all methods": {"on_each_member's_sign": {"agree": 2, "disagree": 0}, "on_each_pair's_order": {"agree": 1, "disagree": 0}}, "RPBE against r²SCAN": {"on_each_member's_sign": {"agree": 2, "disagree": 0}, "on_each_pair's_order": {"agree": 1, "disagree": 0}, "mean_difference": -0.005, "mean_absolute_difference_as_percent_of_the_mean_size": 0.0, "mean_absolute_difference_in_changes_between_members_as_percent_of_their_mean_size": 3.6}, "PBEsol against r²SCAN": {"on_each_member's_sign": {"agree": 2, "disagree": 0}, "on_each_pair's_order": {"agree": 1, "disagree": 0}, "mean_difference": 0.145, "mean_absolute_difference_as_percent_of_the_mean_size": 0.0, "mean_absolute_difference_in_changes_between_members_as_percent_of_their_mean_size": 3.6}}}, {"quantity": "shift from free RuCpEt(CO)2's O bonded to C, in eV", "methods_and_checks": ["Plane-wave PAW DFT in VASP 6.6.1, as the difference of total energies with and without a core hole, corrected on a surface for the hole's periodic images. Each functional takes the same structure, which r²SCAN+rVV10 in our DFT code relaxed, mostly from a learned potential's proposal. Each element's binding energies are tied to one measured line, so the functionals' agreement on their size shows little, and it's their changes between members that test them. The runs have a frozen core, and on our test molecules r²SCAN's 2p shifts of Al, Si, P and S were on average 6 to 7% larger than all-electron PySCF's, by up to 0.6 eV, and some metals' were off by as large a share or more. A small shift whose initial- and final-state parts nearly cancel can be off by a larger one. A member with unlike atoms of an element gives the sort that its note names. Unless the quantity names an element, that atom can be of another element from one member to the next, as the one that binds comes first. Outside metals each face has its own zero, its vacuum level, so a change of binding energy between faces includes that of their potentials, and spectra wouldn't show it as it stands. Members can differ in their site and coverage, and their own records have the known errors."], "members": [{"member": "bare Ru(0001)", "note": "1s of O in RuCpEt(CO)2, bonded to C, and to Ru of the surface; counted from free RuCpEt(CO)2's O bonded to C; its sort is unchecked against measurements", "r²SCAN": -2.9, "RPBE": -2.9, "PBEsol": -2.63}, {"member": "Ru(0001), with a quarter layer of O in hcp hollows (2×2)", "note": "1s of O in RuCpEt(CO)2, bonded to C, and to Ru of the surface; counted from free RuCpEt(CO)2's O bonded to C; its sort is unchecked against measurements", "r²SCAN": -2.45, "RPBE": -2.47, "PBEsol": -2.24}], "agreement": {"margin": 0.1, "all methods": {"on_each_member's_sign": {"agree": 2, "disagree": 0}, "on_each_pair's_order": {"agree": 1, "disagree": 0}}, "RPBE against r²SCAN": {"on_each_member's_sign": {"agree": 2, "disagree": 0}, "on_each_pair's_order": {"agree": 1, "disagree": 0}, "mean_difference": -0.01, "mean_absolute_difference_as_percent_of_the_mean_size": 0.4, "mean_absolute_difference_in_changes_between_members_as_percent_of_their_mean_size": 4.4}, "PBEsol against r²SCAN": {"on_each_member's_sign": {"agree": 2, "disagree": 0}, "on_each_pair's_order": {"agree": 1, "disagree": 0}, "mean_difference": 0.24, "mean_absolute_difference_as_percent_of_the_mean_size": 9.0, "mean_absolute_difference_in_changes_between_members_as_percent_of_their_mean_size": 13.3}}}, {"quantity": "C 1s binding energy from the Fermi level, in eV", "methods_and_checks": ["Plane-wave PAW DFT in VASP 6.6.1, as the difference of total energies with and without a core hole, corrected on a surface for the hole's periodic images. Each functional takes the same structure, which r²SCAN+rVV10 in our DFT code relaxed, mostly from a learned potential's proposal. Each element's binding energies are tied to one measured line, so the functionals' agreement on their size shows little, and it's their changes between members that test them. The runs have a frozen core, and on our test molecules r²SCAN's 2p shifts of Al, Si, P and S were on average 6 to 7% larger than all-electron PySCF's, by up to 0.6 eV, and some metals' were off by as large a share or more. A small shift whose initial- and final-state parts nearly cancel can be off by a larger one. A member with unlike atoms of an element gives the sort that its note names. Unless the quantity names an element, that atom can be of another element from one member to the next, as the one that binds comes first. Outside metals each face has its own zero, its vacuum level, so a change of binding energy between faces includes that of their potentials, and spectra wouldn't show it as it stands. Members can differ in their site and coverage, and their own records have the known errors."], "members": [{"member": "bare Ru(0001)", "note": "1s of C in RuCpEt(CO)2, bonded to O and Ru, and to 3 Ru of the surface; its sort is unchecked against measurements", "r²SCAN": 285.32, "RPBE": 285.32, "PBEsol": 285.52}, {"member": "Ru(0001), with a quarter layer of O in hcp hollows (2×2)", "note": "1s of C in RuCpEt(CO)2, bonded to O and Ru, and to 3 Ru of the surface; its sort is unchecked against measurements", "r²SCAN": 285.48, "RPBE": 285.46, "PBEsol": 285.66}], "agreement": {"margin": 0.1, "all methods": {"on_each_member's_sign": {"agree": 2, "disagree": 0}, "on_each_pair's_order": {"agree": 1, "disagree": 0}}, "RPBE against r²SCAN": {"on_each_member's_sign": {"agree": 2, "disagree": 0}, "on_each_pair's_order": {"agree": 1, "disagree": 0}, "mean_difference": -0.01, "mean_absolute_difference_as_percent_of_the_mean_size": 0.0, "mean_absolute_difference_in_changes_between_members_as_percent_of_their_mean_size": 12.5}, "PBEsol against r²SCAN": {"on_each_member's_sign": {"agree": 2, "disagree": 0}, "on_each_pair's_order": {"agree": 1, "disagree": 0}, "mean_difference": 0.19, "mean_absolute_difference_as_percent_of_the_mean_size": 0.1, "mean_absolute_difference_in_changes_between_members_as_percent_of_their_mean_size": 12.5}}}, {"quantity": "shift from free RuCpEt(CO)2's C bonded to O and Ru, in eV", "methods_and_checks": ["Plane-wave PAW DFT in VASP 6.6.1, as the difference of total energies with and without a core hole, corrected on a surface for the hole's periodic images. Each functional takes the same structure, which r²SCAN+rVV10 in our DFT code relaxed, mostly from a learned potential's proposal. Each element's binding energies are tied to one measured line, so the functionals' agreement on their size shows little, and it's their changes between members that test them. The runs have a frozen core, and on our test molecules r²SCAN's 2p shifts of Al, Si, P and S were on average 6 to 7% larger than all-electron PySCF's, by up to 0.6 eV, and some metals' were off by as large a share or more. A small shift whose initial- and final-state parts nearly cancel can be off by a larger one. A member with unlike atoms of an element gives the sort that its note names. Unless the quantity names an element, that atom can be of another element from one member to the next, as the one that binds comes first. Outside metals each face has its own zero, its vacuum level, so a change of binding energy between faces includes that of their potentials, and spectra wouldn't show it as it stands. Members can differ in their site and coverage, and their own records have the known errors."], "members": [{"member": "bare Ru(0001)", "note": "1s of C in RuCpEt(CO)2, bonded to O and Ru, and to 3 Ru of the surface; counted from free RuCpEt(CO)2's C bonded to O and Ru; its sort is unchecked against measurements", "r²SCAN": -2.32, "RPBE": -2.2, "PBEsol": -1.99}, {"member": "Ru(0001), with a quarter layer of O in hcp hollows (2×2)", "note": "1s of C in RuCpEt(CO)2, bonded to O and Ru, and to 3 Ru of the surface; counted from free RuCpEt(CO)2's C bonded to O and Ru; its sort is unchecked against measurements", "r²SCAN": -2.0, "RPBE": -1.9, "PBEsol": -1.71}], "agreement": {"margin": 0.1, "all methods": {"on_each_member's_sign": {"agree": 2, "disagree": 0}, "on_each_pair's_order": {"agree": 1, "disagree": 0}}, "RPBE against r²SCAN": {"on_each_member's_sign": {"agree": 2, "disagree": 0}, "on_each_pair's_order": {"agree": 1, "disagree": 0}, "mean_difference": 0.11, "mean_absolute_difference_as_percent_of_the_mean_size": 5.1, "mean_absolute_difference_in_changes_between_members_as_percent_of_their_mean_size": 6.2}, "PBEsol against r²SCAN": {"on_each_member's_sign": {"agree": 2, "disagree": 0}, "on_each_pair's_order": {"agree": 1, "disagree": 0}, "mean_difference": 0.31, "mean_absolute_difference_as_percent_of_the_mean_size": 14.4, "mean_absolute_difference_in_changes_between_members_as_percent_of_their_mean_size": 12.5}}}, {"quantity": "shift from free RuCpEt(CO)2's C bonded to H, 2 C and Ru, in eV", "methods_and_checks": ["Plane-wave PAW DFT in VASP 6.6.1, as the difference of total energies with and without a core hole, corrected on a surface for the hole's periodic images. Each functional takes the same structure, which r²SCAN+rVV10 in our DFT code relaxed, mostly from a learned potential's proposal. Each element's binding energies are tied to one measured line, so the functionals' agreement on their size shows little, and it's their changes between members that test them. The runs have a frozen core, and on our test molecules r²SCAN's 2p shifts of Al, Si, P and S were on average 6 to 7% larger than all-electron PySCF's, by up to 0.6 eV, and some metals' were off by as large a share or more. A small shift whose initial- and final-state parts nearly cancel can be off by a larger one. A member with unlike atoms of an element gives the sort that its note names. Unless the quantity names an element, that atom can be of another element from one member to the next, as the one that binds comes first. Outside metals each face has its own zero, its vacuum level, so a change of binding energy between faces includes that of their potentials, and spectra wouldn't show it as it stands. Members can differ in their site and coverage, and their own records have the known errors."], "members": [{"member": "bare Ru(0001)", "note": "1s of C in RuCpEt(CO)2, bonded to H, 2 C and Ru; counted from free RuCpEt(CO)2's C bonded to H, 2 C and Ru; its sort is unchecked against measurements", "r²SCAN": -1.14, "RPBE": -1.25, "PBEsol": -1.07}, {"member": "Ru(0001), with a quarter layer of O in hcp hollows (2×2)", "note": "1s of C in RuCpEt(CO)2, bonded to H, 2 C and Ru; counted from free RuCpEt(CO)2's C bonded to H, 2 C and Ru; its sort is unchecked against measurements", "r²SCAN": -0.82, "RPBE": -0.89, "PBEsol": -0.73}], "agreement": {"margin": 0.1, "all methods": {"on_each_member's_sign": {"agree": 2, "disagree": 0}, "on_each_pair's_order": {"agree": 1, "disagree": 0}}, "RPBE against r²SCAN": {"on_each_member's_sign": {"agree": 2, "disagree": 0}, "on_each_pair's_order": {"agree": 1, "disagree": 0}, "mean_difference": -0.09, "mean_absolute_difference_as_percent_of_the_mean_size": 9.2, "mean_absolute_difference_in_changes_between_members_as_percent_of_their_mean_size": 12.5}, "PBEsol against r²SCAN": {"on_each_member's_sign": {"agree": 2, "disagree": 0}, "on_each_pair's_order": {"agree": 1, "disagree": 0}, "mean_difference": 0.08, "mean_absolute_difference_as_percent_of_the_mean_size": 8.2, "mean_absolute_difference_in_changes_between_members_as_percent_of_their_mean_size": 6.3}}}, {"quantity": "shift from free RuCpEt(CO)2's C bonded to 2 H, C and Ru, in eV", "methods_and_checks": ["Plane-wave PAW DFT in VASP 6.6.1, as the difference of total energies with and without a core hole, corrected on a surface for the hole's periodic images. Each functional takes the same structure, which r²SCAN+rVV10 in our DFT code relaxed, mostly from a learned potential's proposal. Each element's binding energies are tied to one measured line, so the functionals' agreement on their size shows little, and it's their changes between members that test them. The runs have a frozen core, and on our test molecules r²SCAN's 2p shifts of Al, Si, P and S were on average 6 to 7% larger than all-electron PySCF's, by up to 0.6 eV, and some metals' were off by as large a share or more. A small shift whose initial- and final-state parts nearly cancel can be off by a larger one. A member with unlike atoms of an element gives the sort that its note names. Unless the quantity names an element, that atom can be of another element from one member to the next, as the one that binds comes first. Outside metals each face has its own zero, its vacuum level, so a change of binding energy between faces includes that of their potentials, and spectra wouldn't show it as it stands. Members can differ in their site and coverage, and their own records have the known errors."], "members": [{"member": "bare Ru(0001)", "note": "1s of C in RuCpEt(CO)2, bonded to 2 H, C and Ru; counted from free RuCpEt(CO)2's C bonded to 2 H, C and Ru; its sort is unchecked against measurements", "r²SCAN": -0.94, "RPBE": -1.01, "PBEsol": -0.83}, {"member": "Ru(0001), with a quarter layer of O in hcp hollows (2×2)", "note": "1s of C in RuCpEt(CO)2, bonded to 2 H, C and Ru; counted from free RuCpEt(CO)2's C bonded to 2 H, C and Ru; its sort is unchecked against measurements", "r²SCAN": -0.8, "RPBE": -0.85, "PBEsol": -0.67}], "agreement": {"margin": 0.1, "all methods": {"on_each_member's_sign": {"agree": 2, "disagree": 0}, "on_each_pair's_order": {"agree": 1, "disagree": 0}}, "RPBE against r²SCAN": {"on_each_member's_sign": {"agree": 2, "disagree": 0}, "on_each_pair's_order": {"agree": 1, "disagree": 0}, "mean_difference": -0.06, "mean_absolute_difference_as_percent_of_the_mean_size": 6.9, "mean_absolute_difference_in_changes_between_members_as_percent_of_their_mean_size": 14.3}, "PBEsol against r²SCAN": {"on_each_member's_sign": {"agree": 2, "disagree": 0}, "on_each_pair's_order": {"agree": 1, "disagree": 0}, "mean_difference": 0.12, "mean_absolute_difference_as_percent_of_the_mean_size": 13.8, "mean_absolute_difference_in_changes_between_members_as_percent_of_their_mean_size": 14.3}}}, {"quantity": "shift from free RuCpEt(CO)2's C bonded to 3 H and C, in eV", "methods_and_checks": ["Plane-wave PAW DFT in VASP 6.6.1, as the difference of total energies with and without a core hole, corrected on a surface for the hole's periodic images. Each functional takes the same structure, which r²SCAN+rVV10 in our DFT code relaxed, mostly from a learned potential's proposal. Each element's binding energies are tied to one measured line, so the functionals' agreement on their size shows little, and it's their changes between members that test them. The runs have a frozen core, and on our test molecules r²SCAN's 2p shifts of Al, Si, P and S were on average 6 to 7% larger than all-electron PySCF's, by up to 0.6 eV, and some metals' were off by as large a share or more. A small shift whose initial- and final-state parts nearly cancel can be off by a larger one. A member with unlike atoms of an element gives the sort that its note names. Unless the quantity names an element, that atom can be of another element from one member to the next, as the one that binds comes first. Outside metals each face has its own zero, its vacuum level, so a change of binding energy between faces includes that of their potentials, and spectra wouldn't show it as it stands. Members can differ in their site and coverage, and their own records have the known errors."], "members": [{"member": "bare Ru(0001)", "note": "1s of C in RuCpEt(CO)2, bonded to 3 H and C; counted from free RuCpEt(CO)2's C bonded to 3 H and C; its own record has a doubt; its sort is unchecked against measurements. With a hole in every cell the work function is under 2 eV, so the species probably draws too many electrons.", "r²SCAN": -0.55, "RPBE": -0.61, "PBEsol": -0.45}, {"member": "Ru(0001), with a quarter layer of O in hcp hollows (2×2)", "note": "1s of C in RuCpEt(CO)2, bonded to 3 H and C; counted from free RuCpEt(CO)2's C bonded to 3 H and C; its own record has a doubt; its sort is unchecked against measurements. With a hole in every cell the work function is under 2 eV, so the species probably draws too many electrons.", "r²SCAN": -0.31, "RPBE": -0.35, "PBEsol": -0.21}], "agreement": {"margin": 0.1, "all methods": {"on_each_member's_sign": {"agree": 2, "disagree": 0}, "on_each_pair's_order": {"agree": 1, "disagree": 0}}, "RPBE against r²SCAN": {"on_each_member's_sign": {"agree": 2, "disagree": 0}, "on_each_pair's_order": {"agree": 1, "disagree": 0}, "mean_difference": -0.05, "mean_absolute_difference_as_percent_of_the_mean_size": 11.6, "mean_absolute_difference_in_changes_between_members_as_percent_of_their_mean_size": 8.3}, "PBEsol against r²SCAN": {"on_each_member's_sign": {"agree": 2, "disagree": 0}, "on_each_pair's_order": {"agree": 1, "disagree": 0}, "mean_difference": 0.1, "mean_absolute_difference_as_percent_of_the_mean_size": 23.3, "mean_absolute_difference_in_changes_between_members_as_percent_of_their_mean_size": 0.0}}}, {"quantity": "shift from the substrate's own line, of a surface atom that the species has changed, in eV", "methods_and_checks": ["Plane-wave PAW DFT in VASP 6.6.1, as the difference of total energies with and without a core hole, corrected on a surface for the hole's periodic images. Each functional takes the same structure, which r²SCAN+rVV10 in our DFT code relaxed, mostly from a learned potential's proposal. Each element's binding energies are tied to one measured line, so the functionals' agreement on their size shows little, and it's their changes between members that test them. The runs have a frozen core, and on our test molecules r²SCAN's 2p shifts of Al, Si, P and S were on average 6 to 7% larger than all-electron PySCF's, by up to 0.6 eV, and some metals' were off by as large a share or more. A small shift whose initial- and final-state parts nearly cancel can be off by a larger one. A member with unlike atoms of an element gives the sort that its note names. Unless the quantity names an element, that atom can be of another element from one member to the next, as the one that binds comes first. Outside metals each face has its own zero, its vacuum level, so a change of binding energy between faces includes that of their potentials, and spectra wouldn't show it as it stands. Members can differ in their site and coverage, and their own records have the known errors."], "members": [{"member": "bare Ru(0001)", "note": "3d5/2 of surface Ru bonded to 9 Ru, and to C of the species; its sort is unchecked against measurements", "r²SCAN": -0.3, "RPBE": -0.28, "PBEsol": -0.26}, {"member": "Ru(0001), with a quarter layer of O in hcp hollows (2×2)", "note": "3d5/2 of surface Ru bonded to 9 Ru, and to O and C of the species; its sort is unchecked against measurements", "r²SCAN": -0.21, "RPBE": -0.19, "PBEsol": -0.17}], "agreement": {"margin": 0.1, "all methods": {"on_each_member's_sign": {"agree": 2, "disagree": 0}, "on_each_pair's_order": {"agree": 0, "disagree": 0, "too_close_to_tell": 1}}, "RPBE against r²SCAN": {"on_each_member's_sign": {"agree": 2, "disagree": 0}, "on_each_pair's_order": {"agree": 0, "disagree": 0, "too_close_to_tell": 1}, "mean_difference": 0.02, "mean_absolute_difference_as_percent_of_the_mean_size": 7.8, "mean_absolute_difference_in_changes_between_members_as_percent_of_their_mean_size": null}, "PBEsol against r²SCAN": {"on_each_member's_sign": {"agree": 2, "disagree": 0}, "on_each_pair's_order": {"agree": 0, "disagree": 0, "too_close_to_tell": 1}, "mean_difference": 0.04, "mean_absolute_difference_as_percent_of_the_mean_size": 15.7, "mean_absolute_difference_in_changes_between_members_as_percent_of_their_mean_size": null}}}]}